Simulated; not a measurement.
{"material": "amorphous SiO₂/largely crystalline HfO₂ with an oxide layer of 75% P and 25% Y", "family": "dipole layers between amorphous silica and largely crystalline hafnia", "design": {"dopant": "P", "codopant": "Y", "share": 25}, "added_cations_1e14_per_cm2": {"P": 5.44, "Y": 1.81}, "method": "Learned potentials made this structure. NEP89 quenched the two films, and PET-MAD relaxed them, and then, with every mass set to 25 u, melted the middle of the stack at 5000 K, held it at 3200 K for 4.5 ps, cooled it to 1400 K in 9 ps and then to 100 K, and relaxed it. r²SCAN at 500 eV (PAW, Γ point, dipole correction) then relaxed it for up to 12 steps, towards 0.12 eV/Å. Atoms tagged 0 stayed where the potentials put them, and those tagged 2 moved as one body. The undoped stacks' and crystalline oxides' values were calculated beforehand in the DFT code, with the same PAW files. A threshold shift is the vacuum step of a blank, which is the same stack with a layer of HfO₂, less this stack's. Each film's order is measured by the strongest Bragg peak of its outermost 12 cations, which is 1 in a perfect crystal. With only that many atoms, even a glass has a sizeable peak by chance. They are mostly atoms that are held during the melt, so either film can be less ordered nearer the layer. A cell counts only if a chain of bonds to oxygen joins the silica to the hafnia. By our own rule, a bond is within 1.25 times the sum of two covalent radii, or 3.1 Å for Ag, Cd, Hg, Tl, Pb, Bi and Po. This test wasn't applied to the blank's cells, or to those of the check against measurements. In trials with P alone, no chain of bonds joined the silica to the hafnia in 3 of 16 cells. The shift of such a cell is that of two separate faces with the oxide between them, and not of a bonded gate stack.", "check_against_measurements": "This method missed its check: for six elements, differences between mean shifts were 0.32 V off, where 0.25 was allowed and predicting no change gives 0.44. That supports a large change's direction, and not its size. The other quantities are unchecked. No measured shift was compared for P. Measured with Y alone, in other stacks: −0.14 V for 0.1 nm of its oxide, and −0.22 V for 0.7 nm (Zheng et al., IEEE Transactions on Electron Devices, 2022).", "limits": "There is no silicon channel, gate metal or fixed charge, and the layer was put at the interface by hand. The potentials have no explicit long-range electrostatics. PET-MAD's energies favour large dipoles more than r²SCAN's do, so it probably exaggerates differences between layers. The slab's free faces can set its gap. The melt's height is fixed by an assumed volume for each oxide, which the added thickness mostly repeats.", "zero_of_the_shifts": "The blank only adds HfO₂ to HfO₂, which should shift nothing, yet its vacuum step lies 0.26 ± 0.05 V from that of the stack with no layer, for an unknown cause. So the zero of these shifts is unsure by about that much, and those from the blank were mostly more negative than the measured ones.", "threshold_shift_of_all_cells_V": {"mean": -0.42, "standard_error": 0.111, "cells": 114, "mean_from_the_stack_with_no_layer": -0.139}, "r2SCAN": {"vacuum_step_hafnia_less_silica_eV": -1.309, "slab_gap_eV": 4.229, "highest_filled_state_shares": {"O": 0.95, "Si": 0.0, "Hf": 0.05, "Y": 0.0, "P": 0.0}, "lowest_empty_state_shares": {"O": 0.38, "Si": 0.0, "Hf": 0.61, "Y": 0.0, "P": 0.0}, "threshold_shift_V": -0.393, "largest_force_left_eV_per_angstrom": 0.074, "dopants": {"P": {"effective_coordination_number": 3.88, "oxygen_bond_angstrom": 1.537, "share_of_its_oxygens_on_Si": 0.17, "share_of_its_oxygens_on_Hf": 0.43}, "Y": {"effective_coordination_number": 4.94, "oxygen_bond_angstrom": 2.239, "share_of_its_oxygens_on_Si": 0.18, "share_of_its_oxygens_on_Hf": 0.18}}, "strongest_Bragg_peak_of_the_outermost": {"Hf": 1.0, "Si": 0.53}, "fewest_bonds_to_cut_to_part_the_films": 5, "Si_O_Si_bridges": 45, "oxygens_on_one_Si": 6, "O_O_bonds": 0}, "structure_from_the_learned_potentials": {"cell_angstrom": [10.5, 10.5, 30.0], "elements": "O O O O O Si Si Si Si O Si Si O O O O O O O O Si Si O O Si Si O O O O Si O O Si Si O O Si O O Si Si Si Si O Si O O O O O O Si Si O O O Si O O O O O Si O O O O O Si O O Hf O Hf Hf Hf Hf O O O O O O O O O O O Hf O O O O O O O O O O O O O O Hf Hf Hf O O O O O Hf Hf Hf O O O O O Hf Hf Hf Hf Hf Hf O Hf O Hf Hf O O O O O Hf Hf O O Hf O O O Y P O O O O Y O P P O O O O O O O O P O O P P O O O", "tags": "01101001111001001110010101100011110000111111101110000111000000000011100122111121112121122122212112121221121221212121121212212222112211112122211211111111111111111111111111", "positions_angstrom": [[1.5, 6.109, 8.622], [9.086, 0.561, 9.802], [10.387, 10.007, 11.784], [9.453, 1.032, 5.296], [9.808, 7.538, 12.374], [4.208, 8.184, 6.301], [9.647, 2.476, 6.09], [8.269, 8.018, 12.543], [0.352, 8.457, 11.486], [3.668, 9.322, 10.511], [7.618, 4.081, 9.623], [3.072, 6.487, 8.489], [7.533, 4.379, 7.992], [8.049, 4.524, 13.335], [8.498, 3.562, 5.677], [2.8, 2.696, 7.615], [2.245, 1.425, 9.925], [1.275, 3.778, 9.997], [7.153, 6.882, 12.612], [9.347, 2.106, 7.654], [7.524, 4.675, 6.406], [10.346, 4.362, 10.501], [7.769, 8.031, 7.734], [3.829, 3.265, 10.91], [6.704, 9.218, 7.764], [0.155, 6.893, 8.959], [5.485, 1.296, 16.788], [3.265, 4.152, 5.53], [8.193, 6.123, 6.021], [9.105, 8.671, 5.494], [2.288, 2.782, 10.787], [5.71, 2.255, 12.629], [8.014, 9.075, 11.332], [6.427, 0.816, 12.463], [9.963, 10.041, 5.807], [0.976, 9.902, 5.288], [5.645, 8.907, 6.579], [2.952, 1.328, 8.479], [5.717, 0.256, 11.133], [1.655, 2.576, 12.281], [7.186, 5.308, 12.253], [3.366, 7.873, 11.22], [8.903, 10.458, 11.272], [5.341, 3.344, 11.471], [9.911, 5.761, 9.829], [2.338, 2.895, 6.058], [8.04, 0.97, 12.215], [3.508, 6.753, 10.029], [7.501, 5.346, 10.646], [3.351, 7.867, 7.654], [0.69, 3.065, 5.926], [9.98, 10.101, 7.429], [4.397, 5.188, 6.169], [4.904, 10.138, 9.884], [5.887, 9.105, 9.145], [5.597, 4.765, 12.291], [5.934, 4.643, 5.966], [2.359, 10.478, 5.903], [3.961, 5.355, 7.737], [3.424, 9.337, 5.481], [2.252, 0.192, 7.535], [2.692, 1.472, 5.308], [4.458, 0.77, 8.743], [8.807, 7.499, 6.627], [10.143, 7.243, 7.491], [4.354, 6.725, 5.554], [0.177, 8.219, 9.876], [9.066, 3.432, 10.092], [6.353, 3.177, 10.176], [9.003, 0.622, 8.211], [7.481, 0.161, 7.781], [1.846, 8.046, 11.828], [3.883, 5.096, 24.284], [5.033, 3.345, 24.708], [5.497, 8.508, 20.483], [8.147, 9.366, 17.871], [10.035, 6.01, 17.841], [2.574, 5.336, 20.52], [10.283, 3.355, 24.712], [1.22, 10.396, 21.093], [3.799, 7.149, 20.306], [0.75, 1.893, 18.529], [2.591, 3.353, 24.659], [1.496, 3.402, 20.914], [5.354, 5.097, 22.894], [1.206, 9.172, 18.978], [5.391, 5.356, 16.174], [5.353, 8.598, 22.892], [10.28, 10.354, 24.707], [4.645, 0.047, 18.206], [7.838, 10.352, 24.658], [7.88, 8.602, 22.7], [5.354, 1.6, 22.89], [4.029, 3.898, 20.475], [2.588, 10.35, 24.655], [8.809, 7.575, 18.062], [3.065, 1.448, 18.693], [2.632, 1.605, 22.7], [0.872, 8.479, 15.226], [2.631, 8.604, 22.695], [6.107, 9.146, 18.67], [5.03, 10.349, 24.705], [5.028, 6.847, 24.707], [7.508, 1.304, 18.179], [10.462, 3.583, 19.456], [1.219, 10.355, 23.182], [3.618, 2.063, 20.643], [7.882, 5.101, 22.703], [10.279, 6.851, 24.708], [3.912, 9.791, 20.155], [7.837, 6.855, 24.658], [6.538, 6.875, 21.064], [6.472, 3.349, 23.183], [7.348, 1.352, 20.385], [1.222, 3.355, 23.184], [5.321, 1.486, 19.773], [9.065, 5.131, 19.717], [7.883, 1.604, 22.702], [6.439, 10.204, 21.16], [7.84, 3.352, 24.659], [1.397, 9.463, 16.976], [3.881, 8.598, 24.281], [9.131, 8.602, 24.286], [7.254, 5.138, 20.404], [6.468, 6.848, 23.183], [9.134, 5.101, 24.287], [2.587, 6.854, 24.651], [3.886, 1.598, 24.283], [1.35, 6.897, 21.123], [10.404, 0.267, 19.57], [6.47, 10.35, 23.182], [0.103, 8.604, 22.896], [8.576, 10.074, 19.782], [6.833, 3.298, 20.996], [1.129, 5.3, 19.103], [4.244, 7.452, 12.46], [9.135, 1.604, 24.287], [2.277, 8.612, 20.566], [0.104, 1.607, 22.896], [2.632, 5.099, 22.698], [1.217, 6.853, 23.179], [2.512, 4.748, 13.174], [2.363, 3.404, 17.232], [0.103, 5.103, 22.894], [9.09, 4.027, 15.194], [2.034, 2.03, 17.594], [7.192, 9.678, 16.062], [3.372, 9.433, 17.28], [0.161, 4.572, 12.109], [7.865, 5.327, 16.643], [4.318, 6.209, 14.118], [9.936, 4.027, 17.521], [6.709, 9.185, 14.694], [6.458, 5.049, 17.18], [6.181, 10.403, 13.819], [9.976, 10.184, 17.54], [5.703, 8.091, 14.789], [6.376, 3.472, 17.623], [1.836, 0.953, 16.537], [7.685, 2.322, 15.836], [6.324, 5.624, 18.611], [10.379, 6.083, 15.635], [6.796, 2.067, 17.02], [8.061, 8.79, 13.98], [2.419, 6.501, 15.141], [1.271, 3.916, 13.069], [1.125, 7.016, 15.674], [0.534, 3.514, 14.316], [1.199, 7.238, 17.243], [9.343, 2.031, 20.196]]}, "structure_after_r2SCAN": {"cell_angstrom": [10.5, 10.5, 30.0], "elements": "O O O O O Si Si Si Si O Si Si O O O O O O O O Si Si O O Si Si O O O O Si O O Si Si O O Si O O Si Si Si Si O Si O O O O O O Si Si O O O Si O O O O O Si O O O O O Si O O Hf O Hf Hf Hf Hf O O O O O O O O O O O Hf O O O O O O O O O O O O O O Hf Hf Hf O O O O O Hf Hf Hf O O O O O Hf Hf Hf Hf Hf Hf O Hf O Hf Hf O O O O O Hf Hf O O Hf O O O Y P O O O O Y O P P O O O O O O O O P O O P P O O O", "tags": "01101001111001001110010101100011110000111111101110000111000000000011100122111121112121122122212112121221121221212121121212212222112211112122211211111111111111111111111111", "positions_angstrom": [[1.5, 6.109, 8.622], [9.105, 0.662, 9.794], [10.365, 10.101, 11.764], [9.453, 1.032, 5.296], [9.716, 7.664, 12.362], [4.208, 8.184, 6.301], [9.647, 2.476, 6.09], [8.172, 8.166, 12.488], [0.296, 8.539, 11.466], [3.645, 9.394, 10.484], [7.518, 4.17, 9.608], [3.072, 6.487, 8.489], [7.533, 4.379, 7.992], [7.956, 4.748, 13.07], [8.498, 3.562, 5.677], [2.8, 2.696, 7.615], [2.235, 1.442, 9.928], [1.112, 3.724, 9.931], [7.011, 7.085, 12.453], [9.347, 2.106, 7.654], [7.524, 4.675, 6.406], [10.248, 4.41, 10.476], [7.769, 8.031, 7.734], [3.7, 3.396, 10.847], [6.704, 9.218, 7.764], [0.156, 6.913, 8.954], [5.17, 1.973, 16.398], [3.265, 4.152, 5.53], [8.193, 6.123, 6.021], [9.105, 8.671, 5.494], [2.189, 2.826, 10.746], [5.609, 2.389, 12.527], [7.986, 9.222, 11.27], [6.373, 0.98, 12.329], [9.963, 10.041, 5.807], [0.976, 9.902, 5.288], [5.645, 8.907, 6.579], [2.952, 1.328, 8.479], [5.76, 0.393, 10.979], [1.589, 2.698, 12.272], [7.011, 5.527, 12.066], [3.319, 7.954, 11.175], [8.886, 10.586, 11.265], [5.216, 3.488, 11.392], [9.844, 5.792, 9.767], [2.338, 2.895, 6.058], [8.004, 1.11, 12.183], [3.482, 6.796, 10.025], [7.329, 5.534, 10.463], [3.351, 7.867, 7.654], [0.69, 3.065, 5.926], [9.98, 10.101, 7.429], [4.397, 5.188, 6.169], [4.911, 10.149, 9.848], [5.874, 9.081, 9.136], [5.458, 4.925, 12.16], [5.934, 4.643, 5.966], [2.359, 10.478, 5.903], [3.961, 5.355, 7.737], [3.424, 9.337, 5.481], [2.252, 0.192, 7.535], [2.692, 1.472, 5.308], [4.458, 0.77, 8.743], [8.807, 7.499, 6.627], [10.143, 7.243, 7.491], [4.354, 6.725, 5.554], [0.138, 8.246, 9.864], [8.919, 3.516, 10.186], [6.231, 3.292, 10.116], [9.003, 0.622, 8.211], [7.481, 0.161, 7.781], [1.796, 8.116, 11.788], [3.489, 5.84, 23.884], [4.639, 4.089, 24.309], [5.111, 9.23, 20.126], [7.801, 9.969, 17.629], [9.695, 6.664, 17.472], [2.214, 6.073, 20.13], [9.889, 4.099, 24.313], [0.845, 11.11, 20.695], [3.416, 7.866, 19.935], [0.436, 2.586, 18.159], [2.197, 4.097, 24.26], [1.116, 4.136, 20.558], [4.96, 5.84, 22.495], [0.906, 9.921, 18.556], [5.089, 5.675, 15.918], [4.959, 9.342, 22.493], [9.886, 11.098, 24.308], [4.29, 0.72, 17.805], [7.444, 11.096, 24.259], [7.486, 9.346, 22.301], [4.96, 2.344, 22.49], [3.646, 4.607, 20.077], [2.194, 11.094, 24.256], [8.479, 8.188, 17.825], [2.747, 2.156, 18.267], [2.238, 2.349, 22.301], [0.594, 9.07, 14.804], [2.237, 9.348, 22.296], [5.73, 9.805, 18.322], [4.636, 11.093, 24.306], [4.634, 7.591, 24.308], [7.162, 1.795, 17.827], [10.122, 4.258, 19.104], [0.825, 11.099, 22.783], [3.27, 2.77, 20.233], [7.488, 5.845, 22.304], [9.885, 7.595, 24.309], [3.54, 10.516, 19.754], [7.442, 7.599, 24.259], [6.16, 7.598, 20.667], [6.078, 4.093, 22.784], [6.983, 2.069, 20.01], [0.828, 4.099, 22.785], [4.969, 2.21, 19.383], [8.738, 5.781, 19.355], [7.489, 2.348, 22.302], [6.057, 10.939, 20.77], [7.446, 4.096, 24.26], [1.036, 10.146, 16.543], [3.487, 9.342, 23.882], [8.737, 9.346, 23.887], [6.945, 5.86, 20.072], [6.074, 7.592, 22.784], [8.74, 5.845, 23.888], [2.193, 7.598, 24.252], [3.492, 2.342, 23.884], [0.961, 7.631, 20.717], [10.045, 0.958, 19.164], [6.076, 11.094, 22.783], [-0.291, 9.348, 22.497], [8.256, 10.736, 19.497], [6.466, 4.028, 20.612], [0.795, 5.989, 18.707], [4.223, 7.577, 12.399], [8.741, 2.348, 23.888], [1.901, 9.338, 20.168], [-0.29, 2.351, 22.497], [2.238, 5.842, 22.299], [0.823, 7.596, 22.78], [2.44, 4.852, 13.23], [2.028, 4.082, 16.793], [-0.292, 5.847, 22.495], [8.936, 4.475, 14.962], [1.69, 2.721, 17.187], [6.912, 10.101, 15.816], [3.021, 10.134, 16.86], [0.171, 4.742, 12.037], [7.58, 5.93, 16.274], [4.007, 6.381, 14.063], [9.629, 4.659, 17.171], [6.508, 9.374, 14.534], [6.228, 5.574, 16.883], [5.976, 10.5, 13.574], [9.604, 10.811, 17.176], [5.539, 8.273, 14.726], [6.282, 4.028, 17.397], [1.454, 1.634, 16.147], [7.435, 2.853, 15.514], [6.037, 6.239, 18.255], [10.07, 6.681, 15.286], [6.524, 2.631, 16.68], [7.901, 8.941, 13.915], [2.088, 7.043, 14.835], [1.193, 4.042, 13.043], [0.807, 7.625, 15.318], [0.367, 3.698, 14.248], [0.837, 7.927, 16.874], [8.972, 2.724, 19.776]]}, "notes_on_the_results": {"note": "This is one small cell. Its step scatters from cell to cell by 0.6 to 1.2 V, depending on the layer, so only the mean of many is a prediction. A state's shares are as the DFT code divides it among the atoms, and another division would give other shares. In 26 of the 114 cells in the mean, cutting 3 bonds or fewer would part the two films. The other 88 have a mean shift of −0.44 ± 0.13 V."}, "run_times": ["melt and quench of 2 cells with the learned potential PET-MAD, 64 runs (170 atoms): 2,610 to 5,539 s each on 4 vCPUs (AMD EPYC, Intel Xeon).", "r²SCAN relaxation, 128 runs (170 atoms): 126 to 662 s each on 16 vCPUs (AMD EPYC, Intel Xeon).", "HSE06 single point, 3 runs (170 atoms): 481 to 887 s each on 16 vCPUs (AMD EPYC, Intel Xeon)."]}